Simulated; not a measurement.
{"film": "amorphous In–Ga oxide (In:Ga = 1:5)", "defect": "one added H", "method": "Plane-wave PAW DFT in VASP 6.6.1, with the potentials In_d, Ga_d_GW, Zn, O and H, at 450 eV, in a periodic amorphous cell of about 72 metal atoms, made self-consistent at the one k-point (¼, ¼, ¼). Each run begins with a rough one in PBEsol, which in a charged cell gives a BRMIX warning, as it starts from neutral atoms. Every run is a single point at a structure that r²SCAN relaxed in our DFT code, in a cell that a learned potential had quenched. A defect's structure is a minimum from a search about one site. It needn't be the lowest there, nor its charge the stable one. The cell has one defect for about 100 O, and a uniform background cancels any charge. Its O are matched to the perfect film's by the least movement, which also names any vacant site, and a distance from the defect is from the nearest of that site and its H. r²SCAN and LAK are meta-GGAs, and HSE06 is a screened hybrid. A quadrupole coupling, as NMR sees it, is C_Q = eQV_zz/h, where V_zz is the largest principal value in size of the electric field gradient at the nucleus, with the atoms at rest and no spin. η is that tensor's asymmetry, from 0 to 1, and near 1 the sign of C_Q means little. Q is 2.85783 for ²H, −25.58 for ¹⁷O, 772 for ¹¹⁵In, 107 for ⁷¹Ga and 122 for ⁶⁷Zn, in mb (Pyykkö, Mol. Phys. 116, 1328, 2018), the last good to 8%. The cores are frozen, so their polarisation is left out. The atoms described are any H, any hydroxyl's O, the nearest metal to any H on metal and, where electrons are trapped, the nearby metal or pair of metals whose spheres gain most s electrons in r²SCAN. Beside an H, those must also match the metals that hold the electrons in our DFT code. If that leaves no O or no metal, the most changed one is added, which is that within 4 Å whose 1s level the defect moves most, up or down. In, Ga and Zn count as bonded to O within 2.65, 2.35 and 2.5 Å, and to H within 2.45, 2.2 and 2.25, and H to O within 1.3.", "film's_making": "The film is modelled by 8 cubic, periodic and stoichiometric cells of 180 atoms, with no surface and no hydrogen of their own. A learned potential cooled each from a melt, at 10 K/ps from 1,900 to 700 K, at no pressure. r²SCAN relaxed the cells to zero pressure, though a cube keeps a shear stress of about 1 GPa, and aged them: it put a vacancy (neutral, and +2) or a proton at each O, or a hydride beside each metal atom, relaxed, undid that and relaxed again, and kept any form that was over 0.04 eV lower with no O–O or metal–metal bond. A wider search can still find lower ones. A sputtered or ALD film isn't made so, and its structure may differ.", "known_errors": "Against PySCF's r²SCAN with all electrons in 11 small molecules, the gradients at In, Ga and Zn were on average 10 to 12% too small with the usual potentials, and 2 to 4% with semicore ones, which free the next s and p shells. With either they were about 4% too small at O, and 3% too large at H. In four cells of amorphous InGaZnO₄, semicore potentials raised In's by 10%, Ga's by 9% and Zn's by 4%. No value here is corrected for that. In five defects' cells with the usual potentials, a cutoff of 600 eV or four k-points moved an element's in r²SCAN by under 1% on average. No larger cell was tried, and no second code has repeated a film.", "lab_check": "Against seven measured couplings of Zn, Ga and O in crystalline oxides and hydroxides, r²SCAN's median miss was 20%, which misses our bar of 15%, LAK's 20% and HSE06's 18%. r²SCAN's were 20 to 26% too small at three Ga, 43% at the one Zn, and up to 17% too large at three O. With semicore potentials, which we tried afterwards, its median miss was 18%. We found none at In or H, or in a film.", "series": "Quadrupole couplings: added H atoms in amorphous In–Ga oxide (In:Ga = 1:5)", "cell": {"name": "cell 1, site 116", "atoms_with_no_defect": "In12 Ga60 O108", "side_Å": 12.97, "film's_density_g/cm³": 5.5}, "charge": "+1", "hydrogen_is": "a hydroxyl", "atoms_within_4_Å_of_the_defect_or_described_below,_by_their_numbers_in_this_cell,_xyz_in_Å": "H 180: 0.00 0.00 0.00; O 160: 0.19 -0.92 0.26; O 153: 0.65 1.51 -0.94; Ga 14: 0.51 -1.88 -1.32; Ga 31: 2.09 1.44 0.17; O 116: 1.49 1.02 1.91; In 9: -0.88 -1.63 2.03; Ga 42: -0.78 2.61 -0.73; O 136: 1.15 -0.52 -2.59; O 154: -1.47 0.31 2.47; O 174: -2.32 1.85 -0.08; Ga 41: 2.21 -0.85 1.80; O 140: 3.00 -0.16 0.14; O 124: -1.31 -1.96 -2.01; Ga 65: 0.29 1.11 -3.12; Ga 28: 0.02 1.24 3.29; O 103: 0.84 -1.13 3.25; O 106: 1.99 -2.63 1.30; O 146: -1.81 -3.02 0.83; O 97: -1.17 2.33 -2.54; Ga 66: -3.03 -1.45 -1.58; O 78: -3.58 -1.14 0.14; O 133: 2.43 -2.54 -1.54; O 177: 0.41 -3.79 -0.91; O 83: -0.89 2.81 2.61; In 8: -2.80 1.88 2.05", "nuclei": [{"nucleus": "²H of atom 180", "is": "a hydroxyl's H", "neighbours_(and_how_many_O_each_metal_has)": "nearest O at 0.978 and 1.90 Å; its O has Ga at 1.87 Å (5 O), In at 2.19 Å (5 O)", "C_Q_MHz": {"r²SCAN": 0.255, "LAK": 0.255, "HSE06": 0.257}, "η": {"r²SCAN": 0.06, "LAK": 0.06, "HSE06": 0.06}}, {"nucleus": "¹⁷O of atom 160", "is": "a hydroxyl's O", "neighbours_(and_how_many_O_each_metal_has)": "Ga at 1.87 Å (5 O), In at 2.19 Å (5 O); H at 0.978 Å", "from_the_defect_Å": 0.98, "in_the_perfect_film": "Ga at 1.82 Å (5 O), Ga at 2.07 Å (6 O), In at 2.08 Å (5 O)", "moved_from_there_Å": 0.28, "in_the_perfect_film_in_r²SCAN": {"C_Q_MHz": 4.77, "η": 0.89}, "C_Q_MHz": {"r²SCAN": 6.33, "LAK": 6.25, "HSE06": 6.45}, "η": {"r²SCAN": 0.75, "LAK": 0.85, "HSE06": 0.72}}, {"nucleus": "⁷¹Ga of atom 41", "is": "the most changed metal within 4 Å", "neighbours": "O at 1.86, 1.86, 1.96, 2.01 and 2.02 Å; nearest metal Ga at 2.81 Å", "from_the_defect_Å": 2.97, "in_the_perfect_film": "O at 1.88, 1.94, 1.97, 2.03, 2.07 and 2.07 Å; nearest metal Ga at 2.75 Å", "moved_from_there_Å": 0.19, "in_the_perfect_film_in_r²SCAN": {"C_Q_MHz": -9.7, "η": 0.53}, "C_Q_MHz": {"r²SCAN": -16.2, "LAK": -16.3, "HSE06": -16.8}, "η": {"r²SCAN": 0.89, "LAK": 0.89, "HSE06": 0.87}}], "other_atoms_within_4_Å": {"columns": "the atom (and its neighbours), its distance from the defect in Å, C_Q in MHz in the perfect film in r²SCAN, the same here in r²SCAN, LAK and HSE06, and η here in r²SCAN", "rows": ["O 153 (Ga3) 1.90 6.26 4.50 4.22 4.65 0.48", "Ga 14 (5 O) 2.35 13.4 7.5 7.6 7.7 0.64", "Ga 31 (4 O) 2.55 -15.1 16.5 16.4 17.0 0.60", "O 116 (Ga4) 2.63 -3.24 -2.71 -2.55 -2.81 0.60", "In 9 (5 O) 2.75 322 244 240 255 0.97", "Ga 42 (4 O) 2.82 23.6 19.7 19.7 20.4 0.56", "O 136 (Ga3) 2.88 7.10 7.13 6.78 7.29 0.24", "O 154 (In2Ga, was In2Ga2) 2.89 3.26 4.01 3.77 4.19 0.30", "O 174 (InGa2) 2.97 5.63 5.55 5.13 5.80 0.16", "O 140 (Ga3) 3.00 5.50 5.37 5.08 5.52 0.36", "O 124 (Ga3) 3.10 6.14 5.94 5.60 6.14 0.42", "Ga 65 (5 O) 3.33 15.5 13.1 13.1 13.4 0.88", "Ga 28 (5 O) 3.52 19.6 19.6 19.7 20.0 0.75", "O 103 (InGa2) 3.54 -4.47 -4.36 -4.18 -4.49 0.77", "O 106 (Ga3) 3.55 5.76 4.91 4.64 5.06 0.45", "O 146 (In2Ga) 3.62 5.76 5.91 5.54 6.12 0.51", "O 97 (Ga3) 3.64 3.06 3.88 3.66 4.02 0.46", "Ga 66 (4 O) 3.71 -12.7 -13.0 -12.8 -13.4 0.63", "O 78 (InGa2) 3.76 3.76 4.00 3.69 4.19 0.41", "O 133 (Ga4) 3.84 -2.93 3.11 3.01 3.19 0.83", "O 177 (Ga3) 3.92 5.86 5.96 5.67 6.12 0.53", "O 83 (InGa2) 3.93 3.96 4.00 3.72 4.19 0.86", "In 8 (6 O) 3.95 -167 165 165 174 0.90"]}, "run_times": ["r²SCAN ground state, with core levels and field gradients, in VASP, 2 runs (180 to 181 atoms): 590 to 635 s each on 16 vCPUs (AMD EPYC, Intel Xeon).", "LAK ground state, with core levels and field gradients, in VASP (181 atoms): 818 s on 16 vCPUs (Intel Xeon).", "HSE06 ground state, with core levels and field gradients, in VASP (181 atoms): 4,056 s on 16 vCPUs (AMD EPYC)."]}